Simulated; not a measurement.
{"formula": "GaAlAs2", "space_group": "P-4m2", "property": "electronic permittivity and Born charges", "method": {"name": "HSE06 perturbation theory, with the ions held, on the structure from r²SCAN", "program": "dft", "known_error": "In our tests of HSE06 on 19 crystals without moments, the electronic permittivity was typically 2% from the measured one, and at worst 35% too low."}, "notes": ["The indices and the reflectance, at normal incidence, hold well below the gap and above the vibrations, and the polarisability is by Clausius and Mossotti's relation. A single permittivity is a mean over directions, and the single index and the reflectance follow from the mean electronic permittivity. The principal indices are listed lowest first, and the birefringence is their spread.", "Tensors have x along a and y in the plane of a and b, and a Born tensor is that of the atom at its site's listed position, with a row for each direction of the field.", "The structure's stability wasn't tested in HSE06.", "The remaining notes are on the crystal's structure and ground state.", "The gap in r²SCAN is typically 20 to 30% too narrow, by our tests."], "caution": "Some of these results are doubtful; see the notes after them.", "structure": {"cell": {"a": 4.014, "c": 5.667}, "sites": [["Ga", "1a", 0, 0, 0], ["Al", "1c", 0.5, 0.5, 0.5], ["As", "2g", 0, 0.5, 0.2506]], "relaxed_in": "r²SCAN", "starting_structure": "a calculated one from the Open Quantum Materials Database"}, "values": {"electronic_permittivity": 9.4, "refractive_index": 3.07, "principal_refractive_indices": [3.064, 3.068, 3.068], "birefringence": 0.004, "reflectance_below_the_gap": 0.258, "electronic_polarisability_Å3_per_formula_unit": 16.1, "electronic_permittivity_tensor": [[9.41, 0, 0], [0, 9.41, 0], [0, 0, 9.39]], "born_charges_e": [{"site": "Ga", "mean": 2.25, "tensor": [[2.29, 0, 0], [0, 2.29, 0], [0, 0, 2.18]]}, {"site": "Al", "mean": 2.09, "tensor": [[2.04, 0, 0], [0, 2.04, 0], [0, 0, 2.19]]}, {"site": "As", "mean": -2.17, "tensor": [[-2.12, 0, 0], [0, -2.2, 0], [0, 0, -2.19]]}]}, "ground_state": {"method": "r²SCAN", "program": "dft", "energy_above_hull_meV_per_atom": 4, "magnetic_order": "none"}, "notes_on_the_results": {"notes": ["Where the gap without exact exchange is narrow or closed, as it is here, HSE06's electronic permittivity can be far off."]}, "run_times": {"this_property": ["HSE06 single point (4 atoms, 54 k-points): 6 s on 16 vCPUs (AMD EPYC).", "HSE06 DFPT permittivity and Born charges with their ground state (4 atoms, 54 k-points, 1,280-point k-mesh for the field's response in a reduced basis, 3×3×3 k-mesh for the exact exchange in that response): 4.2 min on 32 vCPUs (AMD EPYC).", "Together these used 2.3 vCPU-hours."]}}